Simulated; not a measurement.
{"formula": "CsBeCrS3", "space_group": "Cmcm", "property": "refractive index and optical absorption", "method": {"name": "r²SCAN by independent particles, moved to HSE06's gap, without excitons, local fields, phonons or spin–orbit coupling", "program": "dft", "known_error": "We have no test on magnets, and in our tests on 54 other crystals with direct gaps over 1.2 eV, it missed the refractive index measured below the gap by 3% on average."}, "notes": ["In a magnet one shift for all transitions is crude, and those within an ion's own shell, which colour many such crystals, are missing.", "HSE06 can open a false gap in a magnetic chalcogenide, pnictide or intermetallic compound of V, Cr, Fe, Co or Ni that is really a metal, or make a real gap far too wide: in one of our tests three times the measured one.", "The onsets share the error of HSE06's gap. In our tests on 44 magnetic insulators of 3d metals, HSE06 missed the measured gap, mostly an edge of absorption, by 0.7 eV on average, and was usually too wide.", "The remaining notes are on the crystal's structure and ground state.", "r²SCAN can choose the wrong magnetic order, or give one to a crystal that really has none."], "caution": "The crystal's structure or ground state is in some doubt; see the notes after the results.", "structure": {"cell": {"a": 3.611, "b": 15.368, "c": 9.458}, "sites": [["Cs", "4c", 0, 0.2594, 0.25], ["Be", "4c", 0, 0.5333, 0.25], ["Cr", "4a", 0, 0, 0], ["S", "4c", 0, 0.9531, 0.25], ["S", "8f", 0, 0.3997, 0.5593]], "relaxed_in": "r²SCAN", "starting_structure": "a calculated one from the Open Quantum Materials Database"}, "values": {"refractive_index_at_long_wavelengths": 2.36, "electronic_permittivity": 5.55, "refractive_index_at_589_nm": 2.61, "refractive_index_at_589_nm_by_polarisation": {"along a": 2.67, "along b": 2.35, "along c": 2.78}, "birefringence_at_long_wavelengths": 0.207, "birefringence_at_589_nm": 0.43, "abbe_number": null, "onset_of_direct_absorption_at_1_per_μm_eV": 2.44, "onset_above_band_gap_eV": 0.04, "onset_of_direct_absorption_at_10_per_μm_eV": 2.54, "direct_absorption_at_589_nm_per_μm": 0, "efficiency_of_an_ideal_solar_cell_0.5_μm_thick_by_direct_absorption_percent": 13.3}, "ground_state": {"method": "r²SCAN", "program": "dft", "energy_above_hull_meV_per_atom": 0, "magnetic_order": "antiferromagnetic"}, "notes_on_the_results": {"notes": ["Every transition is moved up by 0.69 eV, which makes the least direct gap 2.44 eV, as in HSE06. The band gap in HSE06 is 2.40 eV, and without phonons nothing is absorbed between the two.", "The transition across r²SCAN's least direct gap, at Γ, is allowed: its Kane energy 2|p|²/m is 1.45 eV, as a mean over polarisations (1.2 along a, 0.11 along b and 3.1 along c). That is summed over the 2 transitions within about 0.03 eV of the lowest.", "Some polarisation reaches 1 per μm at 2.44 eV, and at 2.56 eV all of them do, a spread of 0.12 eV. By axis, it is first reached at 2.44 eV along a, 2.56 eV along b and 2.44 eV along c.", "Up to 9 eV, the mean ε₂, smoothed by 0.1 eV, has peaks of 3.0 at 2.7 eV, 4.3 at 3.4 eV, 5.0 at 4.7 eV and 6.0 at 8.7 eV.", "The mean index rises by 0.5214 from 656 to 486 nm, for an Abbe number of 3.1, which doesn't count, since the crystal absorbs at or near those wavelengths.", "Sunlight (AM1.5G) offers 7.6 mA/cm² above the band gap of 2.40 eV, of which a film 500 nm thick on a mirror, with no reflection at its front, absorbs 6.9. With only the radiative loss of a perfect absorber with that gap, a film's efficiency would be 13.3%.", "The remaining notes are on the crystal's structure and ground state.", "Without a U, the gap in r²SCAN of a compound with moments on an open d shell can be several times too narrow."]}, "run_times": {"this_property": ["HSE06 single point with band energies (12 atoms, 48 k-points, bands at 1 k-point, spin-polarised): 62 s on 16 vCPUs (Intel Xeon).", "r²SCAN single point with independent-particle optics (12 atoms, 160 k-points, 40-point k-mesh for the optics, 103 bands, k·p interpolation between the k-points, spin-polarised): 20 s on 16 vCPUs (AMD EPYC).", "r²SCAN single point with independent-particle optics (12 atoms, 160 k-points, 1 k-point for the optics, 31 empty bands, spin-polarised): 16 s on 16 vCPUs (AMD EPYC).", "Together these used 26 vCPU-minutes."]}}